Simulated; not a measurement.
{"formula": "Sr3(PO4)2", "space_group": "R-3m", "property": "point defect", "of": {"defect": "Sr vacancy", "site": ["Sr", "6c", 0, 0, 0.2066]}, "method": {"name": "r²SCAN supercell at one k-point, searched from several starting structures in PBEsol, corrected for its size, and set against HSE06's band edges", "program": "VASP 6.6.1, with our DFT code for the band edges and the permittivity, and pydefect 0.10.1 for the correction", "known_error": "This sort of defect wasn't checked systematically, but donors' levels deeper than 0.1 eV were 0.4 eV from measured ones on average, and anion vacancies' 0.6 eV, and localised holes were up to 0.8 eV too deep; formation energies were 0.5 eV off for Schottky and Frenkel pairs, nearly all in halides, and a like calculation of neutral oxygen vacancies was 0.8 eV off."}, "notes": ["At a charge of 0 or above, the vacancy's holes can bond the anions around it in many ways. So further starting structures brought those anions together, or moved one towards the empty site. The most promising new structures, if any, were also relaxed in r²SCAN, and count where it finds them clearly lower. A still lower one isn't ruled out.", "The remaining notes are on the crystal's structure and ground state.", "The gap in r²SCAN is typically 20 to 30% too narrow, by our tests."], "caution": "Some of these results are doubtful; see the notes after them.", "values": {"host_band_gap_eV": 7.44, "stable_charges": [0, -1, -2], "further_charges_may_be_stable": true, "transition_levels": [{"charges": "0/-1", "above_valence_band_eV": null, "below_conduction_band_eV": null}, {"charges": "-1/-2", "above_valence_band_eV": 1.68, "below_conduction_band_eV": 5.75, "kind": "hole localised at the defect"}], "formation_energy_with_fermi_level_at_valence_band_top_eV": {"0": null, "-1": 3.67, "-2": 5.35}, "formation_energy_with_fermi_level_in_mid_gap_eV": -2.09, "growth_for_these_energies": {"favours_the_defect": "most", "chemical_potentials_from_elements_at_0_K_eV": {"Sr": -6.75}, "in_equilibrium_with": ["O₂ gas at 1000 K and 1 bar", "solid Sr₂P₂O₇ from the Materials Project"]}, "opposite_growth": {"chemical_potentials_from_elements_at_0_K_eV": {"Sr": -1.64}, "in_equilibrium_with": ["solid SrO from the Materials Project", "solid SrP from the Materials Project"], "adds_to_formation_energy_eV": 5.1}, "unpaired_electrons": {"-1": 1, "-2": 0}, "capture_of_a_carrier": {"charge_before": -1, "captures": "electron", "zero_phonon_line_eV": 5.76, "relaxation_energy_eV": 1.76, "mean_phonon_energy_meV": 74, "huang_rhys_factor": null, "classical_barrier_to_nonradiative_capture_eV": 2.28, "emission_peak_if_radiative_eV": 4.0, "emission_width_at_300_K_eV": 0.9}}, "structure": {"cell": {"a": 5.391, "c": 19.821}, "sites": [["Sr", "3a", 0, 0, 0], ["Sr", "6c", 0, 0, 0.2066], ["P", "6c", 0, 0, 0.4067], ["O", "6c", 0, 0, 0.3294], ["O", "18h", 0.156, 0.844, 0.5668]], "relaxed_in": "r²SCAN", "starting_structure": "a measured one from the Crystallography Open Database"}, "ground_state": {"method": "r²SCAN", "program": "our DFT code", "energy_above_hull_meV_per_atom": 0, "magnetic_order": "none"}, "notes_on_the_results": {"notes": ["Charges from +2 to −2 were calculated, in a supercell of 78 atoms whose images lie 10.6 Å apart. There, at one mean-value k-point, away from Γ, VASP relaxed 31 defect structures with PBEsol, and then, with r²SCAN, the best at each charge that the defect held. A relaxation stops, often at its first step in the second functional, once it is predicted to gain under 4 meV more in the first or 8 meV in the second, and that gain is counted. One that runs out of steps may have up to 50 meV left. The size correction (after Kumagai and Oba) uses a static permittivity of 8.3 to 19.8 by axis. Of two sites it is on the one that is lowest at a charge of −2, by 1.70 eV in PBEsol. Its other charges were started only there, and on another site its levels may differ.", "Aligned by the mean electrostatic potential, HSE06's valence-band top lies 0.83 eV below r²SCAN's, and its conduction-band bottom 0.17 eV above r²SCAN's, whose gap is 6.44 eV with the supercell's settings. Unless it is said below, a deep level stays put while those edges move, so its depth changes by that edge's shift.", "The level (0/−1) isn't given: a further hole may well be held like the one before it, but this method can't show how deeply. At the level (−1/−2) the hole is localised on a single O (one with 1 P and 3 Sr neighbours). Its energy is taken from the orbital that it empties, in the distorted cell with that orbital filled, since r²SCAN would spread it out, and moves with the valence-band top from r²SCAN to HSE06. It isn't known whether the defect can turn positive.", "At a charge of −2, its 10 nearest O (at first 2.44 to 2.75 Å away) move about 0.1 Å outwards. At a charge of −1 the defect has the localised hole. 68% of its orbital is on one O, with 25% in all on two more O nearby. The first O's bond to P, of 1.52 Å, lengthens by 0.07 Å, and its 3 bonds to Sr, of 2.85 to 2.93 Å, lengthen by between 0.03 and 0.57 Å. The O moves 0.29 Å relative to those neighbours.", "At a charge of 0 it or the atoms near it can rearrange, but the best such structure that was found misses being stable by 0.34 eV where it comes nearest: one O atom nearby moves 2.1 Å towards the site, and then has 1 P at 1.51 Å, while one other O atom moves 1.9 Å, and two O have formed a bond of 1.48 Å.", "At a charge of −1 the defect can capture an electron from the conduction-band bottom, which frees 5.76 eV. The atoms then move, by 5.0 amu^½ Å in mass-weighted distance, and give 1.76 eV to phonons, so the emission peaks at 4.00 eV. Of that relaxation, 0.52 eV is the correction for the cell's size, mostly for the ions' polarisation beyond it. The motion and its forces are only those within the cell. By the forces that set off that motion, the phonons' mean energy is 74 meV, and so the Huang–Rhys factor is 24. That makes the band 0.85 eV wide at half its height in the cold, and 0.90 eV at 300 K. The two states' parabolas cross 2.3 eV up, which is the classical barrier to capture without light. Any error in HSE06's gap passes into these energies. Stiff modes rule the phonons' mean energy, and far softer ones the atoms' motion, so that Huang–Rhys factor can't be trusted. The electron is taken from its band's edge, though by this method it first traps itself in this crystal, by 0.70 eV, which would lower the zero-phonon line by as much. In our tests in GaN, this method's emission peaks were 0.15 to 0.9 eV too low.", "These further numbers aren't settled. By r²SCAN's own states, at +2, +1, 0 and −2, without the trapped one, (0/−2) lies 0.74 eV above the valence-band top.", "By this method a hole also traps itself in the perfect crystal, by 0.99 eV, so no more than the rest of its depth binds it to the defect.", "These numbers aren't settled, and are only for information. With the Fermi level at the valence-band top, the formation energy came out at 3.52 eV or less at a charge of 0. A bound isn't a run's energy, but that of the next charge with a weakly bound carrier added.", "With the Fermi level at the valence-band top, the formation energy is 4.76 eV at a charge of +2. By these runs that charge is never stable, and in a larger cell the defect may not keep it.", "O₂ is taken as no richer than at 1000 K and 1 bar, and all else is at 0 K. With the Fermi level less than 4.77 eV below the conduction-band bottom its energy is below zero, so it would form until it had pushed the Fermi level back.", "Only the nearest neighbours are listed, so longer bonds may be left out. HSE06 often makes so wide a gap too narrow, by a few tenths of an eV or, in the widest, by over 2 eV, so levels may lie further from one edge or both than is given, and one just inside the true gap may be missed. The edges' error also passes into the formation energies of charged states, and of those with a shallow or localised carrier."]}, "run_times": {"this_property": ["Our DFT code, r²SCAN single point (13 atoms, 108 k-points): 6 s on 4 vCPUs (AMD EPYC).", "Our DFT code, HSE06 single point with band energies (13 atoms, 36 k-points, bands at 3 k-points): 30 s on 16 vCPUs (AMD EPYC).", "Our DFT code, r²SCAN single point with band energies (13 atoms, 128 k-points, bands at 4 k-points): 10 s on 4 vCPUs (AMD EPYC).", "Our DFT code, r²SCAN DFPT Γ-point phonons, permittivity and Born charges with their ground state (13 atoms, 108 k-points, further k-points of its own for the field's response): 18 s on 16 vCPUs (AMD EPYC).", "pydefect, finite-size charge corrections, 32 runs: 2 to 5 s each on 4 vCPUs, summing to 90 s.", "Its runs, timed or not, include those on the perfect crystal, and any on an element, but not those behind its hull of competing phases."]}}